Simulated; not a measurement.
{"formula": "InTa3O9", "space_group": "P2_1/m", "property": "band gap under pressure", "method": {"name": "r²SCAN, from cells of slightly less and more volume with the shape and atoms relaxed, at 0 K", "program": "dft", "known_error": "In our tests of r²SCAN on nine mostly stiff crystals without moments, the gap's dE/d ln V was on average 1.0 eV from the measured one and its dE/dP 7 meV per GPa, though a soft crystal's error per GPa can be many times that."}, "notes": ["The slopes leave out spin–orbit coupling, which can change them.", "The remaining notes are on the crystal's structure and ground state.", "In a wide-gap oxide of Ti, V, Nb, Ta, Mo or W, the gap in r²SCAN is typically 0 to 15% below the measured edge of absorption, by our tests."], "caution": "Some of these results are doubtful; see the notes after them.", "structure": {"cell": {"a": 5.126, "b": 7.393, "c": 8.279, "beta": 91.99}, "sites": [["In", "2e", 0.0268, 0.25, 0.4411], ["Ta", "2a", 0, 0, 0], ["Ta", "4f", 0.474, 0.0078, 0.6964], ["O", "2e", 0.1083, 0.25, 0.9766], ["O", "2e", 0.3244, 0.25, 0.6502], ["O", "2e", 0.3955, 0.25, 0.3177], ["O", "4f", 0.15, 0.5691, 0.7854], ["O", "4f", 0.2552, 0.5527, 0.4718], ["O", "4f", 0.3287, 0.5601, 0.1204]], "relaxed_in": "r²SCAN", "starting_structure": "a calculated one from the Materials Project"}, "values": {"gap_slope_with_pressure_meV_per_GPa": null, "gap_slope_with_log_volume_eV": null, "least_direct_gap_slope_with_log_volume_eV": null, "hydrostatic_bulk_modulus_GPa": 120}, "ground_state": {"method": "r²SCAN", "program": "dft", "energy_above_hull_meV_per_atom": 55, "band_gap_eV": 3.49, "band_gap_with_spin_orbit_eV": 3.48, "magnetic_order": "none"}, "notes_on_the_results": {"notes": ["With 2% less and more volume (steps of 0.02 in ln V), and the shape and atoms relaxed, the pressure changes by +2.79 and −2.01 GPa, which is a bulk modulus of 120 GPa. Each 1% of volume changes a by 0.28%, b by 0.24% and c by 0.48%, and the angles too.", "The r²SCAN gap changes by +37 meV when squeezed and by −18 meV when stretched. Those make no single slope. The squeezed side alone gives a dE/d ln V of −1.83 eV and the stretched side −0.91, and neither counts as a result.", "The least direct gap changes by +36 meV when squeezed and by −18 meV when stretched. Those make no single slope. The squeezed side alone gives a dE/d ln V of −1.82 eV and the stretched side −0.88, and neither counts as a result.", "The remaining notes are on the crystal's structure and ground state.", "Learned potentials relaxed some other structures of this formula and put them higher, and DFT didn't calculate them, so one may still be lower."]}, "run_times": {"this_property": ["r²SCAN relaxation in a fixed cell, 9 runs (26 atoms, 144 k-points): from 19 s (2 steps) to 54 s (7 steps) on 16 vCPUs (AMD EPYC), summing to 6.2 min.", "r²SCAN single point with band energies, 3 runs (26 atoms, 36 k-points, bands at 55 k-points): 11 to 16 s each on 16 vCPUs (AMD EPYC), summing to 38 s.", "Together these used 1.8 vCPU-hours."]}}